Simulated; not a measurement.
{"subject": "3C-SiC with O on 1.56% of the Si sites (7.6×10²⁰ cm⁻³)", "series": ["Dopants on 1.56% of the Si sites of 3C-SiC (7.6×10²⁰ cm⁻³)", "O on Si in 3C-SiC"], "host": {"name": "3C-SiC", "space_group": "F-43m", "conventional_vectors_ang": {"a": [4.357, 0.0, 0.0], "b": [0.0, 0.0, 4.357], "c": [0.0, -4.357, 0.0]}, "about": "Its lattice was relaxed beforehand in our DFT code, with r²SCAN.", "conduction_edge_at": "X", "valence_edge_at": "Γ"}, "cell": {"about": "One neutral dopant in a periodic cell with the undoped lattice, so the dopants form an ordered array, all of them substitutional, with no pairs, clusters or compensating defects. It doesn't show whether so much can be dissolved, or how much of it would be active in a real sample. In particular, one neutral dopant can't form a negative DX centre by taking another's electron.", "formula": "Si63C64O", "nearest_dopants_apart_ang": 12.3, "vectors_ang": [[0.0, 8.713, 8.713], [8.713, 0.0, 8.713], [8.713, 8.713, 0.0]]}, "structure": {"method": "r²SCAN in VASP 6.6.1 (our patched build), on a k-mesh of 3×3×3, through Γ, with our own optimiser. PBEsol first relaxed 6 starts with no symmetry in a cell of 64 atoms: the dopant on its site, with its neighbours moved out or in, with a bond broken in either of two ways, and shaken. r²SCAN then relaxed the lowest few there, each with the symmetry that it nearly had, and the best once more with no symmetry and a bond stretched. The lowest, and up to three others that might be lower at this concentration, were then relaxed in this cell. A form with less symmetry is taken only if it's lower by about 0.03 eV. In r²SCAN, a dopant whose valence differs from the replaced atom's began with a moment, and unless one is given lost it, or was lower without it. A hybrid's own relaxation, which wasn't run, might trap a carrier that this leaves free.", "known_error": "The search can miss a lower form for a dopant with two or more spare electrons. ", "site": "Si site, beside 4 C", "point_group": "mm2", "keeps_the_site's_symmetry": false, "dopant's_move_ang": 0.47, "bonds_ang": ["C 1.554", "C 1.554", "C 2.460", "C 2.460"], "moment_bohr_magnetons": 2.0, "the_replaced_atom's_bonds_ang": ["C 1.887", "C 1.887", "C 1.887", "C 1.887"], "atoms_near_the_dopant_ang": ["O 0.000 0.000 0.000", "C 0.700 -0.981 -0.981", "C 0.700 0.981 0.981", "C -1.722 -1.242 1.242", "C -1.722 1.242 -1.242", "Si 1.741 2.178 -0.039", "Si 1.741 -0.039 2.178", "Si 1.741 0.039 -2.178", "Si 1.741 -2.178 0.039", "Si -0.477 2.110 2.110", "Si -0.477 -2.110 -2.110", "Si -0.471 -2.191 2.191", "Si -0.471 2.191 -2.191", "C 2.843 1.104 -1.104", "C 2.843 -1.104 1.104", "Si -2.675 -2.189 0.001", "Si -2.675 0.001 -2.189", "Si -2.675 -0.001 2.189", "Si -2.675 2.189 -0.001", "C 0.626 -3.262 1.098", "C 0.626 1.098 -3.262", "C 0.626 -1.098 3.262", "C 0.626 3.262 -1.098", "C -1.554 -3.251 -1.075", "C -1.554 -1.075 -3.251", "C -1.554 1.075 3.251", "C -1.554 3.251 1.075", "Si 3.908 0.000 0.000", "C -3.747 -1.090 -1.090", "C -3.747 1.090 1.090"], "other_forms": [{"energy_over_it_eV": 0.44, "site": "Si site, beside 4 C", "point_group": "3m", "keeps_the_site's_symmetry": false, "dopant's_move_ang": 0.34, "bonds_ang": ["C 1.503", "C 2.168", "C 2.168", "C 2.168"]}, {"energy_over_it_eV": 0.58, "site": "Si site, beside 4 C", "point_group": "-43m", "keeps_the_site's_symmetry": true, "dopant's_move_ang": 0.0, "bonds_ang": ["C 1.946", "C 1.946", "C 1.946", "C 1.946"]}]}, "lattice_strain": {"method": "r²SCAN in VASP 6.6.1 (our patched build): the doped cell's stress, less the undoped cell's and corrected for the plane waves' cutoff and the forces left on its atoms, over the host's stiffness. This is the strain that would free the cell, to first order, averaged over the dopant's orientations. It includes the free carriers' own effect. The bands below are at the undoped lattice, and the gap's further change is the undoped host's under this strain, in r²SCAN.", "known_error": "Against measured lattices, for 17 dopants in Si, Ge, diamond, GaAs, GaSb and two oxides, the median error in the strain over the dopants' density was 0.25 Å³, or 9%, with every sign right, which passed our check. In those oxides, Nb's in SrTiO₃ was 1% too large, and Sn's in In₂O₃ 37% too small. It has no layered host.", "mean_linear_strain_percent": 0.036, "linear_strain_over_the_dopants'_density_ang3": 0.47, "gap's_further_change_eV": 0.001}, "bands": {"method": "Each method is a self-consistent run in VASP 6.6.1 (our patched build) on the structure above, with a Gaussian smearing of 0.08 eV and no spin–orbit coupling. Our own script unfolds its orbitals by projecting them on the host's Bloch states. A doped cell's band edge is where most of the weight of the host's edge state has gone, so the dopant's own states may lie in the gap beyond it. Where the dopant splits degenerate states, an edge or valley is the mean of those that fold onto one k-point of the cell. Changes are from the same cell with no dopant, and an edge's own shift is against the mean potential at the cores of the host's atoms beyond the dopant's neighbours. A share on an atom is that of the weight within all the atoms' spheres. Carriers count as free where over half of their orbital (or 35%, if that gives a whole number of them) lies on the host's few states nearest the edge, or nearly all on its nearest dozen, and the edge itself holds some. Two filled orbitals that share one such state evenly count as one. The plane waves reach 430 eV, with the PAW files C_GW, O_GW and Si_GW. The array folds host states near the conduction edge onto each other, and the dopant's self-consistent potential mixes them. The scattering potential is the root-mean-square matrix element between those that first become nearly level, about 0.00 eV from the edge and 1.44 Å⁻¹ apart, times the cell's volume. Where a second band is nearly level at the same wavevector, the mean includes the element with it too, which may be zero by symmetry. In the Born approximation the rate of scattering between them goes as its square. It isn't a mobility, and says nothing of scattering between other states. It's left out where the dopant mixes them strongly with further levels. Levels are from the doped cell's valence edge, and their ranges are over the k-points that were run. The dopant's own are the states with over a quarter of their weight on it, within the energies that were looked at.", "known_error": "Which of a dopant's carriers are bound, and its own levels, weren't checked against measurements, and one dopant in a cell can't be a mixture of charge states. Mo on 6.25% of In₂O₃'s In sites has no free electrons here in HSE06, though measured Mo-doped films have 2 to 5×10²⁰ cm⁻³. In our tests on F in ZnO and Al in Si, a cutoff of 620 eV with finer grids moved the meta-GGAs' change of gap, Fermi level and mass by at most 1%. For Al in 54 atoms of Si, a finer k-mesh moved HSE06's by 3%, 1% and under 1%. The array's shape matters. For 147 dopants in two shapes of cell, scaled to one concentration, r²SCAN's change of gap differed by a median of 0.012 eV (28% of it), and for one in ten by over 0.04 eV, or more than its own size.", "r²SCAN, a meta-GGA": {"k_mesh": "3×3×3, through Γ", "spin": "It was started with a moment, and the array's moments are all parallel. An edge's level is the two spins' mean.", "outcome": "It gives no free carriers.", "moment_bohr_magnetons": {"cell": 2.0, "in_the_dopant's_sphere": 0.13, "in_its_neighbours'": 0.8}, "undoped_gap_eV": 1.72, "gap_change_eV": 0.079, "conduction_edge": {"shift_eV": 0.093, "weight_kept_percent": 95, "on_the_dopant_percent": 1.0, "split_in_the_majority_spin_between": [{"shift_eV": 0.073, "weight_percent": 65}, {"shift_eV": 0.154, "weight_percent": 30}], "minority_spin_over_majority_eV": -0.01}, "valence_edge": {"shift_eV": 0.014, "weight_kept_percent": 89, "on_the_dopant_percent": 3.3, "split_in_the_minority_spin_between": [{"shift_eV": -0.037, "weight_percent": 32}, {"shift_eV": 0.018, "weight_percent": 32}, {"shift_eV": 0.114, "weight_percent": 26}], "minority_spin_over_majority_eV": 0.023}, "gap_between_the_cell's_filled_and_empty_bands_at_the_k_points_run_eV": 0.742, "conduction_band_at_the_level_that_one_electron_for_each_dopant_would_reach": {"slope_over_the_undoped_band's": 0.94, "at_each_pair_of_k_points": [0.96, 0.93], "with_only_the_seven_nearest_put_down_to_the_array": 0.94, "with_the_array's_own_slowing": 0.93, "weight_kept_percent": 94, "on_the_dopant_percent": 1.0, "mostly_in_its_shell": "p", "on_the_replaced_atom_when_undoped_percent": 1.1}, "scattering_potential_for_electrons_eV_ang3": 17.0, "impurity_bands_in_the_gap": [{"spin": "majority", "mean_eV": 0.05, "range_eV": [-0.05, 0.14], "filled_percent": 100, "on_the_dopant_percent": 14, "on_its_neighbours_percent": 34, "can_hold_electrons": 1}, {"spin": "majority", "mean_eV": 0.49, "range_eV": [0.42, 0.63], "filled_percent": 100, "on_the_dopant_percent": 22, "on_its_neighbours_percent": 43, "can_hold_electrons": 1}, {"spin": "minority", "mean_eV": 1.66, "range_eV": [1.37, 1.78], "filled_percent": 0, "on_the_dopant_percent": 9, "on_its_neighbours_percent": 44, "can_hold_electrons": 1}], "energies_looked_at_eV": [-1.1, 5.3], "notes": ["The cell's own gap is narrower than that between these edges, since other states lie between them."]}, "TASK, a meta-GGA made for band gaps": {"k_mesh": "3×3×3, through Γ", "spin": "It was started with a moment, and the array's moments are all parallel. An edge's level is the two spins' mean.", "outcome": "It gives no free carriers.", "moment_bohr_magnetons": {"cell": 2.0, "in_the_dopant's_sphere": 0.14, "in_its_neighbours'": 0.85}, "undoped_gap_eV": 1.99, "gap_change_eV": 0.077, "conduction_edge": {"shift_eV": 0.099, "weight_kept_percent": 95, "on_the_dopant_percent": 0.9, "minority_spin_over_majority_eV": -0.013}, "valence_edge": {"shift_eV": 0.022, "weight_kept_percent": 88, "on_the_dopant_percent": 3.6, "split_in_the_minority_spin_between": [{"shift_eV": -0.03, "weight_percent": 32}, {"shift_eV": 0.029, "weight_percent": 31}, {"shift_eV": 0.145, "weight_percent": 25}], "minority_spin_over_majority_eV": 0.037}, "gap_between_the_cell's_filled_and_empty_bands_at_the_k_points_run_eV": 0.871, "conduction_band_at_the_level_that_one_electron_for_each_dopant_would_reach": {"slope_over_the_undoped_band's": 0.93, "at_each_pair_of_k_points": [0.96, 0.91], "with_only_the_seven_nearest_put_down_to_the_array": 0.93, "with_the_array's_own_slowing": 0.92, "weight_kept_percent": 92, "on_the_dopant_percent": 1.1, "mostly_in_its_shell": "p", "on_the_replaced_atom_when_undoped_percent": 1.1}, "scattering_potential_for_electrons_eV_ang3": 18.0, "impurity_bands_in_the_gap": [{"spin": "majority", "mean_eV": 0.09, "range_eV": [-0.02, 0.19], "filled_percent": 100, "on_the_dopant_percent": 15, "on_its_neighbours_percent": 40, "can_hold_electrons": 1}, {"spin": "majority", "mean_eV": 0.54, "range_eV": [0.47, 0.69], "filled_percent": 100, "on_the_dopant_percent": 22, "on_its_neighbours_percent": 43, "can_hold_electrons": 1}, {"spin": "minority", "mean_eV": 1.85, "range_eV": [1.56, 1.98], "filled_percent": 0, "on_the_dopant_percent": 9, "on_its_neighbours_percent": 45, "can_hold_electrons": 1}], "energies_looked_at_eV": [-1.1, 5.6], "notes": ["The cell's own gap is narrower than that between these edges, since other states lie between them."]}, "LAK, a meta-GGA made for gaps and bonding": {"k_mesh": "3×3×3, through Γ", "spin": "It was started with a moment, and the array's moments are all parallel. An edge's level is the two spins' mean.", "outcome": "It gives no free carriers.", "moment_bohr_magnetons": {"cell": 2.0, "in_the_dopant's_sphere": 0.13, "in_its_neighbours'": 0.81}, "undoped_gap_eV": 2.134, "gap_change_eV": 0.071, "conduction_edge": {"shift_eV": 0.089, "weight_kept_percent": 95, "on_the_dopant_percent": 0.8, "split_in_the_majority_spin_between": [{"shift_eV": 0.069, "weight_percent": 65}, {"shift_eV": 0.143, "weight_percent": 30}], "minority_spin_over_majority_eV": -0.007}, "valence_edge": {"shift_eV": 0.018, "weight_kept_percent": 89, "on_the_dopant_percent": 3.6, "split_in_the_minority_spin_between": [{"shift_eV": -0.036, "weight_percent": 32}, {"shift_eV": 0.02, "weight_percent": 32}, {"shift_eV": 0.128, "weight_percent": 25}], "minority_spin_over_majority_eV": 0.024}, "gap_between_the_cell's_filled_and_empty_bands_at_the_k_points_run_eV": 1.01, "conduction_band_at_the_level_that_one_electron_for_each_dopant_would_reach": {"slope_over_the_undoped_band's": 0.94, "at_each_pair_of_k_points": [0.95, 0.93], "with_only_the_seven_nearest_put_down_to_the_array": 0.94, "with_the_array's_own_slowing": 0.93, "weight_kept_percent": 93, "on_the_dopant_percent": 1.0, "mostly_in_its_shell": "p", "on_the_replaced_atom_when_undoped_percent": 1.2}, "scattering_potential_for_electrons_eV_ang3": 15.0, "impurity_bands_in_the_gap": [{"spin": "majority", "mean_eV": 0.15, "range_eV": [0.04, 0.25], "filled_percent": 100, "on_the_dopant_percent": 16, "on_its_neighbours_percent": 41, "can_hold_electrons": 1}, {"spin": "majority", "mean_eV": 0.6, "range_eV": [0.54, 0.74], "filled_percent": 100, "on_the_dopant_percent": 23, "on_its_neighbours_percent": 44, "can_hold_electrons": 1}, {"spin": "minority", "mean_eV": 2.02, "range_eV": [1.75, 2.13], "filled_percent": 0, "on_the_dopant_percent": 9, "on_its_neighbours_percent": 45, "can_hold_electrons": 1}], "energies_looked_at_eV": [-1.1, 5.7], "notes": ["The cell's own gap is narrower than that between these edges, since other states lie between them."]}, "no_result": {"HSE06": "It wasn't run in this cell."}, "agreement": "The methods agree on the number of free carriers. At the undoped lattice the gap widens in r²SCAN, TASK and LAK."}, "run_times": ["PBEsol relaxation of a doped cell in VASP, 6 runs (64 atoms): 263 to 667 s each on 8 vCPUs (AMD EPYC).", "r²SCAN relaxation of a doped cell in VASP, 6 runs (64 to 128 atoms): 334 to 1,147 s each on 16 vCPUs (AMD EPYC, Intel Xeon).", "r²SCAN relaxation of a doped cell in VASP, 3 runs (64 to 128 atoms): 999 to 2,971 s each on 32 vCPUs (AMD EPYC, Intel Xeon).", "r²SCAN bands of the doped cell in VASP (128 atoms): 1,319 s on 32 vCPUs (AMD EPYC).", "r²SCAN bands of the undoped cell in VASP (128 atoms): 610 s on 32 vCPUs (AMD EPYC).", "TASK bands of the doped cell in VASP (128 atoms): 1,934 s on 32 vCPUs (AMD EPYC).", "TASK bands of the undoped cell in VASP (128 atoms): 574 s on 32 vCPUs (AMD EPYC).", "LAK bands of the doped cell in VASP (128 atoms): 993 s on 32 vCPUs (AMD EPYC).", "LAK bands of the undoped cell in VASP (128 atoms): 534 s on 32 vCPUs (AMD EPYC).", "r²SCAN stress of the doped cell in VASP (128 atoms): 2,569 s on 32 vCPUs (AMD EPYC).", "r²SCAN stress of the undoped cell in VASP (128 atoms): 735 s on 32 vCPUs (AMD EPYC)."]}